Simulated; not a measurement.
{"material": "amorphous SiO₂/largely crystalline HfO₂ with an oxide layer of 50% B and 50% Lu", "family": "dipole layers between amorphous silica and largely crystalline hafnia", "design": {"dopant": "B", "codopant": "Lu", "share": 50}, "added_cations_1e14_per_cm2": {"B": 3.63, "Lu": 3.63}, "method": "Learned potentials made this structure. NEP89 quenched the two films, and PET-MAD relaxed them, and then, with every mass set to 25 u, melted the middle of the stack at 5000 K, held it at 3200 K for 4.5 ps, cooled it to 1400 K in 9 ps and then to 100 K, and relaxed it. r²SCAN at 500 eV (PAW, Γ point, dipole correction) then relaxed it for up to 12 steps, towards 0.12 eV/Å. Atoms tagged 0 stayed where the potentials put them, and those tagged 2 moved as one body. The undoped stacks' and crystalline oxides' values were calculated beforehand in the DFT code, with the same PAW files. A threshold shift is the vacuum step of a blank, which is the same stack with a layer of HfO₂, less this stack's.", "check_against_measurements": "This method missed its check: for six elements, differences between mean shifts were 0.32 V off, where 0.25 was allowed and predicting no change gives 0.44. That supports a large change's direction, and not its size. The other quantities are unchecked. No measured shift was compared for B. No measured shift was compared for Lu.", "limits": "There is no silicon channel, gate metal or fixed charge, and the layer was put at the interface by hand. The potentials have no explicit long-range electrostatics. PET-MAD's energies favour large dipoles more than r²SCAN's do, so it probably exaggerates differences between layers. The slab's free faces can set its gap. The melt's height is fixed by an assumed volume for each oxide, which the added thickness mostly repeats.", "note": "This is one small glass. Its step scatters from glass to glass by 0.6 to 1.2 V, depending on the layer, so only the mean of many is a prediction. A state's shares are as the DFT code divides it among the atoms, and another division would give other shares.", "zero_of_the_shifts": "The blank only adds HfO₂ to HfO₂, which should shift nothing, yet its vacuum step lies 0.26 ± 0.05 V from that of the stack with no layer, for an unknown cause. So the zero of these shifts is unsure by about that much, and those from the blank were mostly more negative than the measured ones. This layer's mean shift is negative from the blank and positive from the stack with no layer, so the calculation doesn't show which way it moves a threshold.", "threshold_shift_of_all_cells_V": {"mean": -0.141, "standard_error": 0.079, "cells": 125, "mean_from_the_stack_with_no_layer": 0.133}, "r2SCAN": {"vacuum_step_hafnia_less_silica_eV": -3.137, "slab_gap_eV": 3.389, "highest_filled_state_shares": {"O": 0.96, "Si": 0.03, "Hf": 0.0, "Lu": 0.0, "B": 0.0}, "lowest_empty_state_shares": {"O": 0.41, "Si": 0.0, "Hf": 0.59, "Lu": 0.0, "B": 0.0}, "threshold_shift_V": 1.36, "largest_force_left_eV_per_angstrom": 0.221, "dopants": {"B": {"effective_coordination_number": 2.93, "oxygen_bond_angstrom": 1.37, "share_of_its_oxygens_on_Si": 0.5, "share_of_its_oxygens_on_Hf": 0.5}, "Lu": {"effective_coordination_number": 5.17, "oxygen_bond_angstrom": 2.221, "share_of_its_oxygens_on_Si": 0.53, "share_of_its_oxygens_on_Hf": 0.58}}, "Si_O_Si_bridges": 38, "oxygens_on_one_Si": 20, "O_O_bonds": 0}, "structure_from_the_learned_potentials": {"cell_angstrom": [10.5, 10.5, 29.0], "elements": "O O Si O Si Si Si O O O O Si O O O O O O O Si O Si O Si O Si Si O O Si O Si O O O O O Si O O Si O Si Si O O Si O O O O Si Si O O O Si O Si O O O O O O O O Si O Si Si O O O O O Hf O O Hf Hf Hf O O Hf O O O O O Hf O O Hf Hf Hf Hf O O O O O Hf O Hf O O O Hf O O O O O O O Hf Hf Hf Hf Hf O Hf Hf O O O O O O Hf O O Hf O O O Hf O O Hf O O O Lu O O O B O O O O O B Lu Lu O O O O B Lu B", "tags": "10101110010010010110101010010010010000111011101000000100111001110110001011212111111121122221121212111121122121122222111111212111111121111221111111111111111111111111", "positions_angstrom": [[1.548, 7.449, 11.964], [4.858, 1.587, 7.532], [4.945, 6.817, 9.46], [4.294, 5.002, 6.611], [8.871, 2.405, 14.161], [4.104, 1.511, 11.312], [9.72, 7.602, 15.773], [9.667, 4.363, 6.015], [8.791, 8.791, 8.158], [7.407, 1.637, 14.18], [9.619, 6.216, 7.678], [8.195, 3.984, 6.636], [4.413, 5.657, 10.49], [8.882, 0.385, 5.064], [7.023, 5.058, 6.28], [7.564, 7.17, 12.711], [2.601, 3.229, 5.799], [0.014, 1.22, 11.832], [8.063, 2.25, 10.59], [2.325, 1.642, 5.9], [8.989, 3.472, 13.007], [7.65, 1.052, 5.91], [2.143, 6.585, 17.31], [9.894, 7.629, 8.415], [3.079, 9.015, 11.104], [5.708, 5.776, 6.868], [1.197, 8.036, 6.139], [10.121, 5.865, 12.341], [0.794, 8.129, 7.736], [0.125, 5.529, 6.585], [5.435, 8.111, 10.353], [8.999, 10.402, 8.164], [2.305, 1.253, 7.503], [0.254, 8.805, 16.153], [0.942, 1.291, 5.157], [7.701, 0.554, 7.462], [5.988, 5.991, 8.455], [3.509, 1.893, 8.41], [9.983, 1.284, 14.464], [8.116, 4.909, 10.607], [4.585, 4.574, 11.704], [0.524, 9.231, 5.286], [4.676, 9.079, 11.459], [1.699, 9.468, 16.147], [2.197, 9.709, 17.682], [8.339, 3.732, 8.233], [8.385, 8.473, 13.152], [3.242, 3.494, 8.419], [4.696, 9.592, 6.976], [5.389, 7.23, 6.206], [7.774, 2.646, 5.857], [4.857, 0.524, 6.274], [4.173, 8.086, 6.883], [10.18, 3.041, 9.91], [3.883, 7.493, 8.377], [3.593, 0.827, 5.291], [8.616, 3.616, 9.808], [5.956, 4.856, 12.591], [10.468, 7.259, 11.572], [1.544, 5.079, 7.245], [6.196, 0.616, 5.376], [7.4, 4.836, 14.809], [5.089, 0.191, 11.472], [10.163, 7.314, 9.986], [0.556, 6.672, 5.518], [9.433, 0.31, 9.651], [4.756, 3.014, 11.221], [10.387, 0.167, 5.644], [2.803, 8.039, 6.023], [2.924, 4.26, 7.014], [9.613, 1.627, 10.581], [10.269, 0.291, 7.254], [5.021, 2.807, 20.676], [8.483, 1.059, 21.116], [6.104, 4.542, 22.112], [4.692, 10.244, 16.604], [1.829, 6.288, 23.089], [5.069, 6.278, 20.671], [3.062, 4.512, 19.333], [1.349, 3.027, 19.367], [4.193, 3.472, 17.662], [8.943, 8.267, 19.086], [9.961, 2.784, 18.239], [8.496, 8.013, 21.124], [9.514, 1.04, 22.867], [0.016, 6.319, 15.22], [9.957, 9.957, 18.545], [6.103, 1.042, 22.12], [8.3, 2.79, 23.214], [3.159, 8.04, 23.051], [6.992, 6.294, 21.494], [3.014, 5.9, 15.198], [5.691, 8.175, 18.131], [1.83, 9.786, 23.093], [4.112, 7.995, 21.273], [6.993, 2.791, 21.495], [8.757, 1.085, 18.952], [8.298, 6.284, 23.21], [7.729, 6.31, 19.339], [1.311, 3.184, 14.399], [8.059, 4.84, 17.122], [0.581, 1.227, 19.882], [9.516, 4.54, 22.854], [5.746, 6.891, 15.572], [6.004, 1.302, 16.297], [3.155, 1.038, 23.04], [0.078, 2.782, 22.151], [0.364, 4.892, 19.379], [6.993, 9.792, 21.498], [8.51, 4.598, 21.106], [2.604, 6.315, 21.214], [8.298, 9.786, 23.22], [0.077, 6.287, 22.154], [0.077, 9.786, 22.162], [6.102, 8.042, 22.121], [0.79, 4.535, 23.927], [4.093, 4.544, 21.217], [4.066, 1.083, 21.205], [4.306, 9.638, 18.444], [8.813, 4.43, 19.021], [1.353, 9.932, 19.526], [4.827, 8.469, 12.935], [9.515, 8.04, 22.863], [6.549, 6.572, 17.397], [3.157, 4.542, 23.039], [3.202, 8.11, 19.388], [4.973, 3.102, 15.775], [2.182, 2.828, 17.558], [0.446, 7.878, 19.562], [7.639, 2.871, 19.514], [1.308, 1.019, 13.3], [5.047, 9.777, 20.533], [0.789, 1.04, 23.936], [8.028, 5.214, 12.552], [7.717, 1.082, 17.246], [5.282, 5.119, 17.7], [5.183, 1.876, 18.065], [1.828, 2.787, 23.087], [0.788, 8.034, 23.934], [7.62, 9.792, 19.524], [1.857, 6.422, 19.24], [2.518, 9.689, 21.279], [1.74, 0.408, 15.411], [2.537, 2.786, 21.185], [1.39, 5.197, 13.766], [8.753, 7.473, 17.17], [2.741, 8.236, 15.634], [8.998, 3.269, 15.608], [8.15, 4.363, 15.824], [8.678, 8.286, 14.737], [1.739, 9.59, 13.001], [3.422, 1.269, 9.861], [3.177, 0.658, 19.422], [6.143, 10.373, 14.699], [2.59, 6.844, 16.063], [4.864, 8.681, 14.939], [0.597, 2.291, 16.114], [3.464, 4.79, 12.87], [7.763, 9.993, 13.002], [3.011, 1.564, 12.489], [9.707, 8.533, 12.232], [7.126, 0.292, 13.878], [5.072, 5.013, 14.596], [2.131, 8.725, 12.04]]}, "structure_after_r2SCAN": {"cell_angstrom": [10.5, 10.5, 29.0], "elements": "O O Si O Si Si Si O O O O Si O O O O O O O Si O Si O Si O Si Si O O Si O Si O O O O O Si O O Si O Si Si O O Si O O O O Si Si O O O Si O Si O O O O O O O O Si O Si Si O O O O O Hf O O Hf Hf Hf O O Hf O O O O O Hf O O Hf Hf Hf Hf O O O O O Hf O Hf O O O Hf O O O O O O O Hf Hf Hf Hf Hf O Hf Hf O O O O O O Hf O O Hf O O O Hf O O Hf O O O Lu O O O B O O O O O B Lu Lu O O O O B Lu B", "tags": "10101110010010010110101010010010010000111011101000000100111001110110001011212111111121122221121212111121122121122222111111212111111121111221111111111111111111111111", "positions_angstrom": [[1.621, 7.476, 11.976], [4.858, 1.587, 7.532], [4.963, 6.844, 9.439], [4.294, 5.002, 6.611], [8.942, 2.562, 14.109], [4.179, 1.551, 11.274], [9.838, 7.784, 15.687], [9.667, 4.363, 6.015], [8.791, 8.791, 8.158], [7.486, 1.739, 14.141], [9.619, 6.216, 7.678], [8.195, 3.984, 6.636], [4.408, 5.703, 10.474], [8.882, 0.385, 5.064], [7.023, 5.058, 6.28], [7.648, 7.306, 12.612], [2.601, 3.229, 5.799], [0.064, 1.273, 11.778], [8.09, 2.302, 10.597], [2.325, 1.642, 5.9], [9.036, 3.584, 12.923], [7.65, 1.052, 5.91], [2.239, 6.837, 17.176], [9.894, 7.629, 8.415], [3.173, 9.032, 11.135], [5.708, 5.776, 6.868], [1.197, 8.036, 6.139], [10.152, 5.964, 12.338], [0.794, 8.129, 7.736], [0.125, 5.529, 6.585], [5.491, 8.132, 10.328], [8.999, 10.402, 8.164], [2.305, 1.253, 7.503], [0.386, 8.989, 16.039], [0.942, 1.291, 5.157], [7.701, 0.554, 7.462], [5.988, 5.991, 8.455], [3.509, 1.893, 8.41], [10.075, 1.463, 14.42], [8.162, 4.972, 10.57], [4.632, 4.614, 11.658], [0.524, 9.231, 5.286], [4.778, 9.133, 11.43], [1.822, 9.675, 16.002], [2.301, 10.022, 17.525], [8.339, 3.732, 8.233], [8.5, 8.589, 13.041], [3.242, 3.494, 8.419], [4.696, 9.592, 6.976], [5.389, 7.23, 6.206], [7.774, 2.646, 5.857], [4.857, 0.524, 6.274], [4.173, 8.086, 6.883], [10.204, 3.076, 9.884], [3.883, 7.493, 8.377], [3.593, 0.827, 5.291], [8.642, 3.654, 9.795], [5.996, 4.934, 12.537], [10.54, 7.32, 11.534], [1.544, 5.079, 7.245], [6.196, 0.616, 5.376], [7.43, 4.934, 14.685], [5.179, 0.246, 11.412], [10.221, 7.31, 9.968], [0.556, 6.672, 5.518], [9.426, 0.334, 9.647], [4.819, 3.058, 11.178], [10.387, 0.167, 5.644], [2.803, 8.039, 6.023], [2.924, 4.26, 7.014], [9.628, 1.664, 10.541], [10.269, 0.291, 7.254], [5.082, 3.161, 20.315], [8.548, 1.392, 20.963], [6.18, 4.884, 21.938], [4.652, 10.493, 16.262], [1.905, 6.63, 22.915], [5.148, 6.631, 20.496], [3.114, 4.812, 19.227], [1.432, 3.331, 19.228], [4.439, 3.429, 17.909], [9.056, 8.576, 18.914], [10.086, 3.109, 18.102], [8.577, 8.336, 20.957], [9.59, 1.381, 22.693], [0.12, 6.477, 15.192], [10.07, 10.256, 18.389], [6.178, 1.383, 21.946], [8.376, 3.131, 23.04], [3.234, 8.382, 22.877], [7.068, 6.636, 21.32], [3.104, 6.119, 15.069], [5.676, 8.478, 17.861], [1.905, 10.127, 22.919], [4.184, 8.362, 21.085], [7.068, 3.132, 21.321], [8.884, 1.385, 18.82], [8.374, 6.626, 23.036], [7.78, 6.613, 19.221], [1.396, 3.423, 14.351], [8.102, 5.096, 16.987], [0.642, 1.527, 19.743], [9.592, 4.882, 22.68], [5.785, 6.845, 15.574], [6.178, 1.406, 16.149], [3.23, 1.38, 22.866], [0.153, 3.124, 21.977], [0.45, 5.217, 19.251], [7.068, 10.134, 21.324], [8.588, 4.91, 20.942], [2.702, 6.641, 21.06], [8.373, 10.128, 23.046], [0.152, 6.629, 21.98], [0.152, 10.127, 21.988], [6.177, 8.383, 21.947], [0.865, 4.877, 23.753], [4.164, 4.912, 21.045], [4.129, 1.401, 21.033], [4.419, 10.093, 18.182], [8.93, 4.738, 18.852], [1.452, 10.225, 19.364], [4.981, 8.611, 12.938], [9.59, 8.382, 22.689], [6.505, 6.721, 17.412], [3.232, 4.883, 22.865], [3.252, 8.485, 19.254], [5.149, 3.218, 15.962], [2.395, 3.048, 17.498], [0.532, 8.18, 19.424], [7.74, 3.184, 19.353], [1.371, 1.075, 13.206], [5.131, 10.13, 20.376], [0.865, 1.382, 23.762], [8.059, 5.325, 12.492], [7.888, 1.343, 17.116], [5.423, 5.157, 17.896], [5.352, 1.599, 18.039], [1.904, 3.129, 22.913], [0.864, 8.376, 23.76], [7.714, 10.105, 19.368], [1.952, 6.738, 19.086], [2.628, 10.071, 21.128], [1.828, 0.614, 15.277], [2.628, 3.106, 21.042], [1.472, 5.399, 13.664], [8.88, 7.697, 17.081], [2.873, 8.451, 15.517], [9.065, 3.457, 15.536], [8.198, 4.54, 15.716], [8.804, 8.419, 14.625], [1.771, 9.644, 12.974], [3.432, 1.28, 9.869], [3.2, 1.044, 19.272], [6.588, 10.291, 14.836], [2.693, 7.072, 15.926], [5.09, 8.742, 14.946], [0.746, 2.511, 16.017], [3.53, 4.812, 12.844], [7.931, 10.137, 12.9], [3.112, 1.598, 12.481], [9.826, 8.638, 12.138], [7.371, 0.342, 13.887], [5.084, 5.046, 14.551], [2.204, 8.761, 12.045]]}, "run_times": ["melt and quench of 2 cells with the learned potential PET-MAD, 64 runs (164 atoms): 3,859 to 5,714 s each on 4 vCPUs (AMD EPYC, Intel Xeon).", "r²SCAN relaxation, 127 runs (164 atoms): 118 to 786 s each on 16 vCPUs (AMD EPYC, Intel Xeon).", "HSE06 single point, 4 runs (164 atoms): 453 to 815 s each on 16 vCPUs (AMD EPYC, Intel Xeon)."]}